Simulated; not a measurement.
{"material": "amorphous SiO₂/largely crystalline HfO₂ with an oxide layer of Gd", "family": "dipole layers between amorphous silica and largely crystalline hafnia", "design": {"dopant": "Gd", "codopant": null, "share": 50}, "added_cations_1e14_per_cm2": {"Gd": 7.26}, "method": "Learned potentials made this structure. NEP89 quenched the two films, and PET-MAD relaxed them, and then, with every mass set to 25 u, melted the middle of the stack at 5000 K, held it at 3200 K for 4.5 ps, cooled it to 1400 K in 9 ps and then to 100 K, and relaxed it. r²SCAN in VASP at 420 eV (PAW, Γ point, dipole correction) then relaxed it for up to 12 steps, towards 0.12 eV/Å. Atoms tagged 0 stayed where the potentials put them, and those tagged 2 moved as one body. A threshold shift is the vacuum step of a blank, which is the same stack with a layer of HfO₂, less this stack's. The learned potential is poor for open 4f shells, so it melted Y in place of Gd, and only the DFT relaxation tells the two apart. There Gd is trivalent, with its 4f electrons held in the core, so their levels are left out of the gap. Our DFT code has no PAW file of Eu, Gd or Yb with 4f in the core, so VASP calculated these cells. The undoped ones are our DFT code's.", "check_against_measurements": "This method missed its check: for six elements, differences between mean shifts were 0.32 V off, where 0.25 was allowed and predicting no change gives 0.44. That supports a large change's direction, and not its size. The other quantities are unchecked. Measured with Gd alone, in other stacks: about −0.35 V from a cap of unknown dose, though +0.11 V without the gate's silicon overlayer (Caraveo-Frescas et al., Applied Physics Letters, 2012).", "limits": "There is no silicon channel, gate metal or fixed charge, and the layer was put at the interface by hand. The potentials have no explicit long-range electrostatics. PET-MAD's energies favour large dipoles more than r²SCAN's do, so it probably exaggerates differences between layers. The slab's free faces can set its gap. The melt's height is fixed by an assumed volume for each oxide, which the added thickness mostly repeats.", "note": "This is one small glass. Its step scatters from glass to glass by 0.6 to 1.2 V, depending on the layer, so only the mean of many is a prediction. A state's shares are of its weight inside VASP's PAW spheres, and another division would give other shares.", "zero_of_the_shifts": "The blank only adds HfO₂ to HfO₂, which should shift nothing, yet its vacuum step lies 0.26 ± 0.05 V from that of the stack with no layer, for an unknown cause. So the zero of these shifts is unsure by about that much, and those from the blank were mostly more negative than the measured ones.", "threshold_shift_of_all_cells_V": {"mean": -0.396, "standard_error": 0.07, "cells": 127, "mean_from_the_stack_with_no_layer": -0.132}, "r2SCAN": {"vacuum_step_hafnia_less_silica_eV": -0.761, "slab_gap_eV": 4.214, "highest_filled_state_shares": {"Si": 0.0, "O": 0.86, "Hf": 0.02, "Gd": 0.12}, "lowest_empty_state_shares": {"Si": 0.0, "O": 0.15, "Hf": 0.85, "Gd": 0.0}, "threshold_shift_V": -0.487, "largest_force_left_eV_per_angstrom": 0.16, "dopants": {"Gd": {"effective_coordination_number": 5.18, "oxygen_bond_angstrom": 2.28, "share_of_its_oxygens_on_Si": 0.35, "share_of_its_oxygens_on_Hf": 0.62}}, "Si_O_Si_bridges": 44, "oxygens_on_one_Si": 8, "O_O_bonds": 0}, "structure_from_the_learned_potentials": {"cell_angstrom": [10.5, 10.5, 29.0], "elements": "Si O O O O O O Si O Si O O Si O Si Si O O O O O O O Si O Si Si Si O Si O O Si O Si O O O Si Si O O O O O O Si Si O O O O O O Si Si O O O O O Si Si O O O O Si O Si O Si Hf O O Hf O O Hf Hf Hf O O Hf O O Hf O O O O O O Hf Hf O O Hf O O O O O O O O Hf O O Hf O O Hf Hf O O Hf O O O O O O Hf O Hf O O O Hf O O O Hf Hf Hf Hf O O O O O Hf Hf O Gd O O O O Gd O Gd Gd O Gd Gd O Gd O O O Gd O", "tags": "11101010101011101001100101010110001111101001011000011100110100110100000121111222111222112121221211121112111222122122121122212111121221212121222211111111111111111111", "positions_angstrom": [[7.49, 3.518, 11.706], [2.718, 7.875, 11.489], [9.992, 3.808, 14.274], [4.388, 4.452, 5.966], [4.008, 6.09, 12.881], [7.135, 4.186, 5.898], [3.304, 1.702, 9.492], [8.097, 5.47, 6.274], [6.006, 2.855, 11.595], [2.338, 1.19, 5.71], [6.254, 1.225, 9.697], [5.652, 2.505, 7.343], [5.403, 8.229, 9.452], [7.514, 6.614, 9.745], [0.415, 4.693, 13.301], [0.326, 8.301, 8.335], [6.822, 8.989, 9.721], [5.387, 7.601, 7.943], [7.51, 8.94, 6.876], [6.768, 0.384, 12.212], [1.988, 4.562, 13.712], [2.685, 3.723, 7.678], [7.8, 0.941, 7.467], [1.505, 3.454, 10.993], [9.202, 10.196, 5.321], [5.864, 1.278, 11.281], [0.176, 9.542, 5.652], [3.335, 4.633, 12.826], [9.549, 5.746, 5.573], [2.911, 1.131, 10.979], [10.354, 6.193, 13.502], [5.148, 8.707, 5.681], [6.307, 1.23, 8.115], [0.181, 9.492, 7.267], [2.654, 8.924, 10.259], [7.14, 4.585, 12.982], [9.498, 8.332, 9.245], [5.159, 7.236, 10.758], [7.381, 5.177, 9.026], [5.132, 10.328, 5.938], [8.563, 2.521, 12.292], [1.743, 5.409, 5.738], [5.978, 4.854, 8.179], [2.896, 4.321, 11.27], [0.517, 6.892, 7.545], [2.033, 10.282, 10.845], [5.984, 4.029, 14.087], [0.481, 6.482, 5.971], [0.49, 7.967, 5.185], [2.345, 2.781, 5.252], [3.814, 0.568, 5.392], [4.106, 9.205, 9.612], [1.66, 8.359, 9.177], [0.315, 4.261, 11.71], [2.765, 4.144, 6.107], [6.256, 7.944, 6.613], [7.748, 4.152, 10.225], [6.128, 5.296, 15.102], [8.501, 5.274, 7.849], [4.323, 0.866, 11.671], [6.557, 0.323, 5.275], [7.849, 10.387, 6.206], [4.185, 7.44, 12.059], [8.51, 8.308, 11.628], [1.267, 0.123, 5.08], [1.141, 2.98, 9.473], [5.297, 0.058, 7.563], [2.272, 2.344, 8.423], [1.971, 1.234, 7.293], [5.749, 4.013, 6.789], [7.004, 6.656, 5.994], [8.144, 8.07, 10.09], [9.92, 2.236, 23.485], [4.446, 2.228, 17.972], [7.051, 3.967, 20.196], [0.6, 5.904, 19.788], [8.428, 7.819, 14.316], [3.522, 3.984, 23.911], [2.08, 7.483, 22.39], [4.671, 5.733, 23.477], [3.205, 0.453, 18.256], [4.544, 0.529, 19.894], [4.415, 9.212, 18.212], [9.918, 5.735, 23.493], [5.92, 5.734, 21.892], [5.962, 0.483, 23.859], [0.616, 2.057, 19.78], [1.483, 3.982, 20.144], [8.77, 7.486, 23.92], [8.345, 4.018, 16.336], [8.774, 0.492, 23.919], [1.811, 2.054, 18.185], [8.771, 3.984, 23.915], [4.669, 9.23, 23.483], [0.552, 9.251, 19.662], [0.67, 9.228, 21.908], [9.868, 0.374, 19.957], [8.149, 3.978, 18.24], [9.457, 2.49, 18.724], [0.713, 3.986, 23.858], [7.073, 7.473, 20.265], [1.872, 9.252, 18.135], [9.885, 7.612, 19.968], [3.198, 9.232, 22.096], [6.904, 5.797, 18.269], [6.363, 9.388, 15.422], [3.147, 7.534, 18.347], [8.449, 2.236, 22.096], [0.714, 0.485, 23.858], [7.335, 7.485, 22.386], [8.078, 7.245, 16.64], [3.522, 7.483, 23.91], [9.921, 9.234, 23.495], [5.599, 5.688, 19.811], [8.448, 9.237, 22.108], [3.194, 5.734, 22.094], [8.36, 0.543, 18.606], [0.677, 2.234, 21.902], [1.784, 5.905, 18.196], [7.084, 0.516, 20.243], [0.668, 5.738, 21.906], [3.201, 2.232, 22.101], [5.963, 3.99, 23.858], [5.626, 2.272, 19.78], [3.523, 0.481, 23.914], [5.666, 9.241, 19.792], [3.75, 0.401, 16.248], [4.464, 3.75, 13.583], [9.433, 5.476, 18.766], [7.336, 0.486, 22.391], [1.878, 7.549, 20.21], [8.447, 5.736, 22.105], [5.962, 7.48, 23.854], [8.35, 7.437, 18.665], [7.333, 3.986, 22.386], [8.304, 9.234, 15.928], [4.669, 2.233, 23.49], [9.492, 9.248, 17.934], [5.923, 2.24, 21.907], [4.542, 7.454, 19.945], [0.712, 7.486, 23.868], [5.923, 9.229, 21.901], [2.084, 3.983, 22.385], [2.085, 0.482, 22.387], [6.928, 2.16, 18.207], [8.554, 5.636, 14.881], [4.752, 8.514, 13.12], [4.401, 5.771, 18.046], [1.9, 2.086, 11.801], [1.426, 9.071, 14.251], [3.36, 9.171, 14.943], [3.662, 7.559, 16.316], [10.261, 8.428, 13.215], [8.72, 1.974, 14.377], [1.878, 0.423, 20.216], [5.721, 6.821, 16.522], [5.826, 1.222, 16.342], [4.452, 3.97, 20.006], [3.023, 3.983, 18.362], [6.487, 2.598, 14.715], [7.082, 9.238, 18.319], [8.989, 10.23, 14.216], [6.948, 9.052, 13.129], [8.115, 0.726, 16.511]]}, "structure_after_r2SCAN": {"cell_angstrom": [10.5, 10.5, 29.0], "elements": "Si O O O O O O Si O Si O O Si O Si Si O O O O O O O Si O Si Si Si O Si O O Si O Si O O O Si Si O O O O O O Si Si O O O O O O Si Si O O O O O Si Si O O O O Si O Si O Si Hf O O Hf O O Hf Hf Hf O O Hf O O Hf O O O O O O Hf Hf O O Hf O O O O O O O O Hf O O Hf O O Hf Hf O O Hf O O O O O O Hf O Hf O O O Hf O O O Hf Hf Hf Hf O O O O O Hf Hf O Gd O O O O Gd O Gd Gd O Gd Gd O Gd O O O Gd O", "tags": "11101010101011101001100101010110001111101001011000011100110100110100000121111222111222112121221211121112111222122122121122212111121221212121222211111111111111111111", "positions_angstrom": [[7.555, 3.55, 11.716], [2.742, 7.784, 11.474], [10.128, 3.859, 14.261], [4.388, 4.452, 5.966], [4.154, 6.042, 12.832], [7.135, 4.186, 5.898], [3.285, 1.656, 9.485], [8.097, 5.47, 6.274], [6.07, 2.885, 11.597], [2.338, 1.19, 5.71], [6.259, 1.248, 9.694], [5.652, 2.505, 7.343], [5.408, 8.234, 9.44], [7.488, 6.643, 9.689], [0.534, 4.759, 13.292], [0.326, 8.301, 8.335], [6.813, 9.018, 9.708], [5.387, 7.601, 7.943], [7.51, 8.94, 6.876], [6.834, 0.43, 12.206], [2.105, 4.603, 13.705], [2.685, 3.723, 7.678], [7.8, 0.941, 7.467], [1.565, 3.465, 10.99], [9.202, 10.196, 5.321], [5.912, 1.311, 11.286], [0.176, 9.542, 5.652], [3.445, 4.603, 12.807], [9.549, 5.746, 5.573], [2.942, 1.117, 10.996], [10.482, 6.256, 13.499], [5.148, 8.707, 5.681], [6.307, 1.23, 8.115], [0.181, 9.492, 7.267], [2.663, 8.89, 10.293], [7.189, 4.611, 12.989], [9.473, 8.336, 9.192], [5.184, 7.215, 10.716], [7.381, 5.184, 9.024], [5.132, 10.328, 5.938], [8.66, 2.584, 12.289], [1.743, 5.409, 5.738], [5.978, 4.854, 8.179], [3.002, 4.264, 11.258], [0.517, 6.892, 7.545], [2.098, 10.238, 10.955], [6.057, 4.037, 14.108], [0.481, 6.482, 5.971], [0.49, 7.967, 5.185], [2.345, 2.781, 5.252], [3.814, 0.568, 5.392], [4.096, 9.187, 9.617], [1.621, 8.39, 9.226], [0.425, 4.34, 11.701], [2.765, 4.144, 6.107], [6.256, 7.944, 6.613], [7.78, 4.192, 10.233], [6.192, 5.302, 15.122], [8.501, 5.274, 7.849], [4.369, 0.913, 11.676], [6.557, 0.323, 5.275], [7.849, 10.387, 6.206], [4.234, 7.405, 12.028], [8.52, 8.292, 11.582], [1.267, 0.123, 5.08], [1.165, 3.0, 9.476], [5.297, 0.058, 7.563], [2.272, 2.344, 8.423], [1.971, 1.234, 7.293], [5.749, 4.013, 6.789], [7.004, 6.656, 5.994], [8.135, 8.084, 10.052], [9.99, 2.247, 23.383], [4.538, 2.204, 17.91], [7.123, 3.979, 20.105], [0.696, 5.908, 19.698], [8.499, 7.846, 14.267], [3.592, 3.996, 23.81], [2.149, 7.494, 22.288], [4.74, 5.744, 23.376], [3.277, 0.452, 18.205], [4.637, 0.528, 19.816], [4.534, 9.223, 18.113], [9.988, 5.746, 23.392], [5.99, 5.745, 21.791], [6.032, 0.494, 23.757], [0.708, 2.072, 19.694], [1.587, 3.994, 20.035], [8.84, 7.497, 23.818], [8.437, 3.957, 16.292], [8.843, 0.503, 23.818], [1.885, 2.027, 18.102], [8.841, 3.995, 23.813], [4.738, 9.242, 23.382], [0.634, 9.261, 19.586], [0.739, 9.24, 21.806], [9.971, 0.389, 19.877], [8.228, 3.98, 18.192], [9.534, 2.508, 18.688], [0.783, 3.998, 23.756], [7.16, 7.48, 20.183], [1.974, 9.264, 18.074], [9.988, 7.61, 19.885], [3.267, 9.243, 21.994], [7.012, 5.818, 18.196], [6.461, 9.341, 15.412], [3.229, 7.55, 18.282], [8.519, 2.247, 21.994], [0.783, 0.496, 23.756], [7.405, 7.496, 22.284], [8.28, 7.25, 16.595], [3.591, 7.494, 23.808], [9.99, 9.246, 23.393], [5.68, 5.704, 19.72], [8.518, 9.248, 22.007], [3.264, 5.745, 21.993], [8.464, 0.56, 18.563], [0.746, 2.245, 21.8], [1.857, 5.955, 18.102], [7.173, 0.514, 20.159], [0.738, 5.749, 21.804], [3.27, 2.243, 21.999], [6.032, 4.001, 23.756], [5.696, 2.282, 19.701], [3.592, 0.492, 23.812], [5.764, 9.247, 19.703], [3.788, 0.419, 16.2], [4.54, 3.72, 13.605], [9.525, 5.463, 18.708], [7.406, 0.497, 22.29], [1.964, 7.558, 20.127], [8.517, 5.748, 22.003], [6.031, 7.491, 23.752], [8.464, 7.433, 18.62], [7.403, 3.998, 22.284], [8.428, 9.234, 15.894], [4.738, 2.244, 23.389], [9.606, 9.263, 17.894], [5.992, 2.251, 21.806], [4.634, 7.474, 19.864], [0.782, 7.497, 23.766], [5.992, 9.24, 21.799], [2.154, 3.994, 22.284], [2.155, 0.493, 22.285], [7.024, 2.16, 18.154], [8.665, 5.658, 14.873], [4.774, 8.518, 13.056], [4.499, 5.824, 17.972], [1.91, 2.078, 11.791], [1.435, 9.129, 14.268], [3.394, 9.197, 14.888], [3.714, 7.572, 16.254], [10.325, 8.489, 13.138], [8.827, 2.02, 14.425], [1.963, 0.436, 20.135], [5.829, 6.948, 16.483], [5.906, 1.172, 16.325], [4.537, 3.986, 19.877], [3.103, 3.998, 18.188], [6.564, 2.598, 14.704], [7.195, 9.225, 18.242], [9.056, 10.241, 14.176], [6.991, 9.05, 13.1], [8.234, 0.708, 16.48]]}, "run_times": ["melt and quench of 2 cells with the learned potential PET-MAD, 64 runs (164 atoms): 2,354 to 4,982 s each on 4 vCPUs (AMD EPYC, Intel Xeon).", "r²SCAN relaxation in VASP, 128 runs (164 atoms): 1,077 to 14,718 s each on 16 vCPUs (AMD EPYC, Intel Xeon).", "HSE06 single point in VASP, 4 runs (164 atoms): 1,086 to 1,858 s each on 16 vCPUs (AMD EPYC)."]}